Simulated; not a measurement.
{"series": "Light atoms in amorphous TiSi", "what_changes": "the guest", "about": "These values are gathered from the members' own records, and the series may have further members that aren't given here. A pair of members is compared in the methods that have both. The methods disagree on it if two put it in opposite orders, each by more than any stated margin, and it's otherwise too close to tell if one is within that margin. Signs are counted likewise. A percentage is null where the mean size is within the margin. Agreement between methods doesn't show that they're right.", "quantities": [{"quantity": "the solution energy at a cell's lowest site, from the element's gas (or diamond, or α-boron), in eV", "methods_and_checks": ["Plane-wave PAW DFT in VASP 6.6.1, as means over periodic cells of 100 to 120 atoms that learned potentials quenched. The learned potential PET-MAD-S 1.6 mapped the guest's sites and hops. r²SCAN chose among them, and relaxed the lowest site and the highest saddle. PBEsol and RPBE are single points on those structures, scaled to their own volumes of the host, and may themselves prefer others. No value includes vibrations, and the search can miss a lower site or chain. Between the cells of one glass, the activation energy of diffusion has a standard deviation of about 15%. The solution energy's is 0.06 eV for H in alloys and 0.2 eV in nitrides and carbides (of a typical 0.4 eV), 0.2 to 0.3 eV for N, O and F (about 10%), 0.3 to 0.4 eV for B, C and Cl (35 to 50%), and 0.2, 0.45 and 0.7 eV for He, S and Ar (about 20%). Br's is 0.7 eV, as large as its typical value. A smaller difference between two hosts may be chance. This sort of case hasn't been checked against measurements. For H in metallic glasses, the same calculation mostly gave barriers that were too high, by 30 to 80%, and too low a D."], "members": [{"member": "H", "r²SCAN": -0.5, "RPBE": -0.31}, {"member": "B", "note": "Its record lists doubts.", "r²SCAN": -0.75, "PBEsol": -0.79}, {"member": "C", "note": "Its record lists doubts.", "r²SCAN": -0.79, "PBEsol": -0.75, "RPBE": -0.7}, {"member": "N", "note": "Its record lists doubts.", "r²SCAN": -2.25, "PBEsol": -2.41, "RPBE": -1.61}, {"member": "O", "note": "Its record lists doubts.", "r²SCAN": -4.07, "PBEsol": -3.99, "RPBE": -3.4}, {"member": "F", "note": "Its record lists doubts.", "r²SCAN": -3.31, "PBEsol": -2.98, "RPBE": -2.62}, {"member": "S", "note": "Its record lists doubts.", "r²SCAN": -2.21, "PBEsol": -2.62, "RPBE": -1.77}, {"member": "Cl", "note": "Its record lists doubts.", "r²SCAN": -0.5, "PBEsol": -0.57, "RPBE": 0.04}, {"member": "Ar", "note": "Its record lists doubts.", "r²SCAN": 4.19, "PBEsol": 4.37, "RPBE": 4.4}, {"member": "Br", "note": "Its record lists doubts.", "r²SCAN": 0.38, "PBEsol": 0.09, "RPBE": 0.79}]}, {"quantity": "the activation energy of permeation: the highest saddle on the lowest endless chain, from the element's gas (or diamond, or α-boron), in eV", "methods_and_checks": ["Plane-wave PAW DFT in VASP 6.6.1, as means over periodic cells of 100 to 120 atoms that learned potentials quenched. The learned potential PET-MAD-S 1.6 mapped the guest's sites and hops. r²SCAN chose among them, and relaxed the lowest site and the highest saddle. PBEsol and RPBE are single points on those structures, scaled to their own volumes of the host, and may themselves prefer others. No value includes vibrations, and the search can miss a lower site or chain. Between the cells of one glass, the activation energy of diffusion has a standard deviation of about 15%. The solution energy's is 0.06 eV for H in alloys and 0.2 eV in nitrides and carbides (of a typical 0.4 eV), 0.2 to 0.3 eV for N, O and F (about 10%), 0.3 to 0.4 eV for B, C and Cl (35 to 50%), and 0.2, 0.45 and 0.7 eV for He, S and Ar (about 20%). Br's is 0.7 eV, as large as its typical value. A smaller difference between two hosts may be chance. This sort of case hasn't been checked against measurements. For H in metallic glasses, the same calculation mostly gave barriers that were too high, by 30 to 80%, and too low a D."], "members": [{"member": "H", "PBEsol": 0.46, "RPBE": 0.74}, {"member": "B", "note": "Its record lists doubts.", "r²SCAN": 1.4, "PBEsol": 1.38, "RPBE": 1.29}, {"member": "C", "note": "Its record lists doubts.", "r²SCAN": 1.5, "PBEsol": 1.47, "RPBE": 1.41}, {"member": "N", "note": "Its record lists doubts.", "r²SCAN": 0.12, "PBEsol": -0.09, "RPBE": 0.54}, {"member": "O", "note": "Its record lists doubts.", "r²SCAN": -2.01, "PBEsol": -1.97, "RPBE": -1.52}, {"member": "F", "note": "Its record lists doubts.", "r²SCAN": -1.37, "PBEsol": -1.14, "RPBE": -0.95}, {"member": "S", "note": "Its record lists doubts.", "PBEsol": 0.18, "RPBE": 0.75}, {"member": "Cl", "note": "Its record lists doubts.", "r²SCAN": 2.29, "PBEsol": 2.14, "RPBE": 2.47}, {"member": "Ar", "note": "Its record lists doubts.", "r²SCAN": 7.39, "PBEsol": 7.02, "RPBE": 7.43}, {"member": "Br", "note": "Its record lists doubts.", "r²SCAN": 3.45, "PBEsol": 3.1, "RPBE": 3.56}]}, {"quantity": "the activation energy of diffusion: the highest saddle on the lowest endless chain, over the lowest site, in eV", "methods_and_checks": ["Plane-wave PAW DFT in VASP 6.6.1, as means over periodic cells of 100 to 120 atoms that learned potentials quenched. The learned potential PET-MAD-S 1.6 mapped the guest's sites and hops. r²SCAN chose among them, and relaxed the lowest site and the highest saddle. PBEsol and RPBE are single points on those structures, scaled to their own volumes of the host, and may themselves prefer others. No value includes vibrations, and the search can miss a lower site or chain. Between the cells of one glass, the activation energy of diffusion has a standard deviation of about 15%. The solution energy's is 0.06 eV for H in alloys and 0.2 eV in nitrides and carbides (of a typical 0.4 eV), 0.2 to 0.3 eV for N, O and F (about 10%), 0.3 to 0.4 eV for B, C and Cl (35 to 50%), and 0.2, 0.45 and 0.7 eV for He, S and Ar (about 20%). Br's is 0.7 eV, as large as its typical value. A smaller difference between two hosts may be chance. This sort of case hasn't been checked against measurements. For H in metallic glasses, the same calculation mostly gave barriers that were too high, by 30 to 80%, and too low a D."], "members": [{"member": "H", "r²SCAN": 1.15, "PBEsol": 1.11, "RPBE": 1.05}, {"member": "B", "note": "Its record lists doubts.", "r²SCAN": 2.14, "PBEsol": 2.17, "RPBE": 1.94}, {"member": "C", "note": "Its record lists doubts.", "r²SCAN": 2.3, "PBEsol": 2.23, "RPBE": 2.1}, {"member": "N", "note": "Its record lists doubts.", "r²SCAN": 2.37, "PBEsol": 2.33, "RPBE": 2.15}, {"member": "O", "note": "Its record lists doubts.", "r²SCAN": 2.07, "PBEsol": 2.03, "RPBE": 1.88}, {"member": "F", "note": "Its record lists doubts.", "r²SCAN": 1.94, "PBEsol": 1.83, "RPBE": 1.67}, {"member": "S", "note": "Its record lists doubts.", "r²SCAN": 2.86, "PBEsol": 2.8, "RPBE": 2.52}, {"member": "Cl", "note": "Its record lists doubts.", "r²SCAN": 2.8, "PBEsol": 2.71, "RPBE": 2.43}, {"member": "Ar", "note": "Its record lists doubts.", "r²SCAN": 3.2, "PBEsol": 2.65, "RPBE": 3.03}, {"member": "Br", "note": "Its record lists doubts.", "r²SCAN": 3.07, "PBEsol": 3.01, "RPBE": 2.77}], "agreement": {"margin": 0.05, "all methods": {"on_each_member's_sign": {"agree": 10, "disagree": 0}, "on_each_pair's_order": {"agree": 41, "disagree": 3, "too_close_to_tell": 1}}, "PBEsol against r²SCAN": {"on_each_member's_sign": {"agree": 10, "disagree": 0}, "on_each_pair's_order": {"agree": 42, "disagree": 3}, "mean_difference": -0.103, "mean_absolute_difference_as_percent_of_the_mean_size": 4.6, "mean_absolute_difference_in_changes_between_members_as_percent_of_their_mean_size": 18.7}, "RPBE against r²SCAN": {"on_each_member's_sign": {"agree": 10, "disagree": 0}, "on_each_pair's_order": {"agree": 44, "disagree": 0, "too_close_to_tell": 1}, "mean_difference": -0.236, "mean_absolute_difference_as_percent_of_the_mean_size": 9.9, "mean_absolute_difference_in_changes_between_members_as_percent_of_their_mean_size": 13.6}}}]}